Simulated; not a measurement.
{"material": "amorphous SiO₂/largely crystalline HfO₂ with an oxide layer of Sc", "family": "dipole layers between amorphous silica and largely crystalline hafnia", "design": {"dopant": "Sc", "codopant": null, "share": 50}, "added_cations_1e14_per_cm2": {"Sc": 7.26}, "method": "Learned potentials made this structure. NEP89 quenched the two films, and PET-MAD relaxed them, and then, with every mass set to 25 u, melted the middle of the stack at 5000 K, held it at 3200 K for 4.5 ps, cooled it to 1400 K in 9 ps and then to 100 K, and relaxed it. r²SCAN at 500 eV (PAW, Γ point, dipole correction) then relaxed it for up to 12 steps, towards 0.12 eV/Å. Atoms tagged 0 stayed where the potentials put them, and those tagged 2 moved as one body. The undoped stacks' and crystalline oxides' values were calculated beforehand in the DFT code, with the same PAW files. A threshold shift is the vacuum step of a blank, which is the same stack with a layer of HfO₂, less this stack's.", "check_against_measurements": "This method missed its check: for six elements, differences between mean shifts were 0.32 V off, where 0.25 was allowed and predicting no change gives 0.44. That supports a large change's direction, and not its size. The other quantities are unchecked. Measured with Sc alone, in other stacks: −0.05 V for a whole film of its oxide, with fixed charge taken out (Adachi et al., ECS Transactions 11(4), 157, 2007).", "limits": "There is no silicon channel, gate metal or fixed charge, and the layer was put at the interface by hand. The potentials have no explicit long-range electrostatics. PET-MAD's energies favour large dipoles more than r²SCAN's do, so it probably exaggerates differences between layers. The slab's free faces can set its gap. The melt's height is fixed by an assumed volume for each oxide, which the added thickness mostly repeats.", "note": "This is one small glass. Its step scatters from glass to glass by 0.6 to 1.2 V, depending on the layer, so only the mean of many is a prediction. A state's shares are as the DFT code divides it among the atoms, and another division would give other shares.", "zero_of_the_shifts": "The blank only adds HfO₂ to HfO₂, which should shift nothing, yet its vacuum step lies 0.26 ± 0.05 V from that of the stack with no layer, for an unknown cause. So the zero of these shifts is unsure by about that much, and those from the blank were mostly more negative than the measured ones. This layer's mean shift is negative from the blank and positive from the stack with no layer, so the calculation doesn't show which way it moves a threshold.", "threshold_shift_of_all_cells_V": {"mean": -0.062, "standard_error": 0.065, "cells": 127, "mean_from_the_stack_with_no_layer": 0.209}, "r2SCAN": {"vacuum_step_hafnia_less_silica_eV": -1.043, "slab_gap_eV": 4.493, "highest_filled_state_shares": {"O": 0.95, "Si": 0.0, "Hf": 0.05, "Sc": 0.0}, "lowest_empty_state_shares": {"O": 0.24, "Si": 0.01, "Hf": 0.07, "Sc": 0.68}, "threshold_shift_V": -0.247, "largest_force_left_eV_per_angstrom": 0.109, "dopants": {"Sc": {"effective_coordination_number": 4.9, "oxygen_bond_angstrom": 2.072, "share_of_its_oxygens_on_Si": 0.38, "share_of_its_oxygens_on_Hf": 0.58}}, "Si_O_Si_bridges": 43, "oxygens_on_one_Si": 10, "O_O_bonds": 0}, "structure_from_the_learned_potentials": {"cell_angstrom": [10.5, 10.5, 29.0], "elements": "O Si O Si O O O Si Si Si Si O O O O O O O Si O O O O O O O O Si Si O O O Si Si Si Si O O O O O Si O Si Si O O Si O O O Si Si Si O O Si O O O O O O O O O O Si Si O O Si O O O Hf Hf O O O O Hf Hf O O Hf O O O Hf Hf O Hf O O O O O O Hf Hf Hf O Hf Hf O O O O O O O O O Hf Hf Hf O O O O Hf Hf O O O Hf O O Hf O Hf Hf O Hf O O O O Hf O O O O O O O Sc O O O O Sc Sc Sc Sc Sc Sc O O O O Sc O", "tags": "00011100100010000111001100100010110000110000111000011111110011111011111012211122112222122111112111222211121111111112222122222211112121212212222211111111111111111111", "positions_angstrom": [[5.39, 8.342, 5.994], [2.246, 3.444, 6.078], [2.34, 6.485, 8.062], [2.081, 8.843, 11.717], [9.124, 5.249, 10.848], [5.674, 7.116, 12.743], [1.194, 2.421, 5.36], [0.856, 8.887, 6.576], [7.772, 4.594, 10.228], [4.861, 2.137, 6.692], [2.404, 6.354, 6.433], [0.125, 1.775, 7.685], [9.489, 9.193, 10.711], [1.341, 10.381, 6.139], [5.27, 7.155, 8.309], [6.27, 3.005, 6.704], [5.158, 4.375, 8.553], [3.356, 3.668, 10.377], [1.675, 1.366, 11.394], [8.268, 5.024, 13.504], [3.773, 2.955, 5.785], [7.704, 4.504, 8.588], [9.143, 10.017, 13.163], [3.887, 5.81, 11.539], [3.962, 6.274, 6.064], [1.108, 8.76, 8.174], [2.352, 7.956, 10.367], [6.443, 4.4, 7.557], [5.823, 9.786, 6.607], [7.312, 9.922, 6.019], [7.502, 0.424, 10.414], [1.628, 7.661, 5.838], [5.454, 5.693, 12.03], [6.967, 1.802, 11.039], [0.986, 2.712, 8.665], [5.941, 8.342, 9.165], [6.418, 5.698, 6.565], [5.719, 9.681, 8.236], [1.498, 10.271, 11.271], [3.499, 8.798, 12.512], [4.353, 1.982, 8.243], [0.433, 1.247, 6.182], [5.031, 0.62, 6.134], [8.786, 10.09, 6.571], [9.705, 8.785, 12.312], [5.258, 8.568, 10.607], [6.014, 9.66, 13.036], [1.553, 7.498, 9.075], [9.752, 8.802, 6.308], [9.444, 0.815, 5.719], [1.853, 4.984, 5.742], [2.801, 4.619, 11.624], [0.103, 5.228, 10.214], [8.93, 6.425, 14.058], [0.577, 2.266, 12.171], [2.88, 3.886, 13.063], [5.121, 8.593, 12.251], [5.497, 2.356, 10.502], [0.121, 3.906, 9.312], [8.699, 10.322, 8.187], [7.537, 8.32, 9.391], [6.5, 5.425, 10.788], [5.591, 4.373, 12.953], [0.25, 6.635, 9.485], [1.634, 1.812, 9.816], [2.088, 3.343, 7.677], [1.238, 5.057, 11.39], [8.364, 9.711, 9.671], [4.524, 3.119, 9.388], [7.94, 3.058, 10.771], [6.644, 1.757, 12.647], [5.295, 6.881, 6.707], [8.977, 7.383, 19.415], [7.863, 0.494, 23.636], [7.535, 9.244, 21.822], [5.169, 5.944, 19.45], [8.114, 0.051, 17.394], [6.374, 5.901, 17.875], [10.304, 0.499, 23.585], [5.007, 9.251, 21.626], [4.21, 0.205, 18.403], [2.1, 3.95, 18.288], [1.173, 3.994, 22.111], [2.612, 3.993, 23.638], [5.054, 7.499, 23.584], [9.009, 5.745, 23.211], [8.819, 3.891, 19.697], [7.863, 3.994, 23.64], [2.286, 2.244, 21.823], [9.896, 2.131, 19.497], [8.002, 7.219, 17.431], [8.28, 7.016, 15.44], [9.459, 2.488, 15.983], [8.528, 2.122, 17.867], [2.613, 0.494, 23.637], [10.46, 5.86, 14.276], [8.867, 7.479, 12.822], [0.67, 2.306, 17.824], [7.535, 2.246, 21.824], [3.758, 5.744, 23.212], [3.759, 9.243, 23.211], [6.423, 3.996, 22.113], [0.894, 5.648, 17.88], [9.965, 5.593, 19.471], [10.214, 9.072, 19.385], [2.285, 9.244, 21.823], [0.891, 3.981, 19.958], [5.953, 4.001, 19.871], [3.323, 5.421, 18.879], [3.12, 2.405, 19.086], [2.602, 4.231, 16.321], [5.733, 2.537, 17.675], [2.812, 1.286, 16.327], [1.477, 9.272, 18.184], [5.059, 2.128, 19.482], [1.172, 0.495, 22.112], [9.009, 2.245, 23.213], [10.304, 4.0, 23.582], [10.258, 2.252, 21.627], [6.281, 7.509, 20.085], [7.864, 7.494, 23.637], [1.173, 7.495, 22.109], [9.008, 9.244, 23.212], [2.613, 7.493, 23.635], [10.257, 9.254, 21.626], [10.257, 5.753, 21.626], [5.44, 9.239, 19.372], [9.007, 0.226, 19.351], [0.988, 0.616, 19.932], [2.268, 7.328, 18.235], [2.285, 5.743, 21.823], [2.203, 0.677, 18.175], [6.423, 7.495, 22.111], [6.226, 0.553, 19.998], [6.422, 0.494, 22.111], [4.071, 7.83, 18.909], [7.536, 5.744, 21.825], [10.304, 7.5, 23.582], [0.999, 7.385, 19.934], [3.758, 2.244, 23.213], [5.008, 2.25, 21.629], [5.053, 3.999, 23.584], [5.054, 0.496, 23.583], [5.007, 5.753, 21.628], [2.252, 7.226, 16.298], [8.771, 2.441, 14.01], [4.674, 2.367, 14.685], [10.16, 3.677, 13.193], [9.302, 8.898, 17.491], [6.674, 0.38, 15.851], [0.772, 8.284, 12.515], [8.897, 5.442, 17.708], [7.419, 3.992, 18.027], [4.964, 1.275, 16.341], [1.244, 5.707, 15.781], [7.498, 0.193, 13.898], [7.107, 3.591, 14.162], [4.592, 2.497, 12.69], [0.557, 3.316, 14.984], [7.747, 3.657, 16.018], [9.295, 0.57, 15.88], [6.739, 8.993, 17.886], [2.584, 2.815, 14.962], [3.112, 1.44, 12.139]]}, "structure_after_r2SCAN": {"cell_angstrom": [10.5, 10.5, 29.0], "elements": "O Si O Si O O O Si Si Si Si O O O O O O O Si O O O O O O O O Si Si O O O Si Si Si Si O O O O O Si O Si Si O O Si O O O Si Si Si O O Si O O O O O O O O O O Si Si O O Si O O O Hf Hf O O O O Hf Hf O O Hf O O O Hf Hf O Hf O O O O O O Hf Hf Hf O Hf Hf O O O O O O O O O Hf Hf Hf O O O O Hf Hf O O O Hf O O Hf O Hf Hf O Hf O O O O Hf O O O O O O O Sc O O O O Sc Sc Sc Sc Sc Sc O O O O Sc O", "tags": "00011100100010000111001100100010110000110000111000011111110011111011111012211122112222122111112111222211121111111112222122222211112121212212222211111111111111111111", "positions_angstrom": [[5.39, 8.342, 5.994], [2.246, 3.444, 6.078], [2.34, 6.485, 8.062], [2.15, 8.802, 11.682], [9.144, 5.226, 10.823], [5.712, 7.077, 12.731], [1.194, 2.421, 5.36], [0.856, 8.887, 6.576], [7.79, 4.57, 10.224], [4.861, 2.137, 6.692], [2.404, 6.354, 6.433], [0.125, 1.775, 7.685], [9.579, 9.091, 10.601], [1.341, 10.381, 6.139], [5.27, 7.155, 8.309], [6.27, 3.005, 6.704], [5.158, 4.375, 8.553], [3.476, 3.58, 10.507], [1.598, 1.328, 11.358], [8.196, 4.83, 13.315], [3.773, 2.955, 5.785], [7.704, 4.504, 8.588], [9.205, 9.878, 13.019], [3.916, 5.84, 11.473], [3.962, 6.274, 6.064], [1.108, 8.76, 8.174], [2.407, 7.913, 10.338], [6.443, 4.4, 7.557], [5.823, 9.786, 6.607], [7.312, 9.922, 6.019], [7.578, 0.368, 10.421], [1.628, 7.661, 5.838], [5.465, 5.673, 11.998], [7.009, 1.75, 10.991], [0.986, 2.712, 8.665], [5.941, 8.342, 9.165], [6.418, 5.698, 6.565], [5.719, 9.681, 8.236], [1.615, 10.232, 11.175], [3.542, 8.769, 12.512], [4.353, 1.982, 8.243], [0.433, 1.247, 6.182], [5.031, 0.62, 6.134], [8.786, 10.09, 6.571], [9.759, 8.645, 12.197], [5.258, 8.539, 10.597], [6.066, 9.64, 12.957], [1.553, 7.498, 9.075], [9.752, 8.802, 6.308], [9.444, 0.815, 5.719], [1.853, 4.984, 5.742], [2.823, 4.669, 11.618], [0.112, 5.248, 10.175], [8.949, 6.202, 13.842], [0.37, 2.151, 11.969], [2.794, 3.988, 13.069], [5.166, 8.557, 12.241], [5.55, 2.276, 10.411], [0.121, 3.906, 9.312], [8.699, 10.322, 8.187], [7.539, 8.296, 9.369], [6.516, 5.398, 10.768], [5.525, 4.317, 12.873], [0.225, 6.655, 9.446], [1.71, 1.834, 9.798], [2.088, 3.343, 7.677], [1.307, 5.104, 11.261], [8.408, 9.657, 9.648], [4.56, 3.105, 9.38], [7.967, 3.027, 10.745], [6.591, 1.707, 12.558], [5.295, 6.881, 6.707], [9.015, 7.005, 19.082], [7.886, 0.062, 23.244], [7.558, 8.812, 21.43], [5.128, 5.536, 19.083], [8.067, -0.311, 17.149], [6.345, 5.498, 17.537], [10.327, 0.066, 23.193], [5.029, 8.818, 21.234], [4.18, -0.216, 18.036], [2.102, 3.524, 17.868], [1.196, 3.562, 21.719], [2.635, 3.56, 23.246], [5.076, 7.066, 23.192], [9.032, 5.312, 22.819], [8.845, 3.511, 19.404], [7.886, 3.562, 23.248], [2.309, 1.812, 21.431], [9.912, 1.753, 19.157], [7.976, 6.856, 17.2], [8.301, 6.75, 15.215], [9.444, 2.183, 15.78], [8.476, 1.752, 17.616], [2.636, 0.061, 23.245], [10.456, 5.554, 13.977], [8.939, 7.312, 12.65], [0.622, 1.893, 17.426], [7.558, 1.813, 21.432], [3.78, 5.311, 22.82], [3.781, 8.81, 22.819], [6.446, 3.563, 21.72], [0.914, 5.215, 17.397], [10.022, 5.202, 19.089], [10.263, 8.687, 19.004], [2.308, 8.812, 21.431], [0.904, 3.554, 19.563], [5.94, 3.578, 19.511], [3.304, 4.99, 18.486], [3.089, 1.966, 18.677], [2.686, 3.684, 15.96], [5.692, 2.159, 17.336], [2.764, 0.792, 15.896], [1.491, 8.818, 17.75], [5.018, 1.698, 19.106], [1.195, 0.062, 21.72], [9.032, 1.812, 22.821], [10.327, 3.567, 23.19], [10.281, 1.819, 21.235], [6.287, 7.089, 19.692], [7.887, 7.062, 23.245], [1.196, 7.062, 21.717], [9.031, 8.812, 22.82], [2.636, 7.06, 23.243], [10.28, 8.821, 21.234], [10.279, 5.32, 21.234], [5.4, 8.811, 19.015], [9.037, -0.162, 19.052], [1.019, 0.161, 19.532], [2.283, 6.872, 17.798], [2.308, 5.31, 21.431], [2.195, 0.229, 17.757], [6.445, 7.062, 21.719], [6.226, 0.13, 19.588], [6.445, 0.061, 21.719], [4.048, 7.395, 18.56], [7.558, 5.311, 21.433], [10.327, 7.067, 23.19], [1.027, 6.942, 19.53], [3.781, 1.811, 22.821], [5.031, 1.817, 21.237], [5.076, 3.566, 23.192], [5.077, 0.063, 23.191], [5.029, 5.32, 21.236], [2.446, 6.724, 15.875], [8.686, 2.206, 13.826], [4.66, 2.16, 14.425], [10.002, 3.539, 13.039], [9.28, 8.566, 17.173], [6.636, 0.072, 15.645], [0.836, 8.226, 12.444], [8.87, 5.065, 17.429], [7.392, 3.623, 17.808], [4.908, 0.921, 15.983], [1.485, 5.201, 15.261], [7.626, 0.135, 13.805], [7.021, 3.403, 14.036], [4.571, 2.488, 12.494], [0.511, 3.046, 14.742], [7.744, 3.354, 15.821], [9.19, 0.275, 15.583], [6.716, 8.602, 17.551], [2.484, 2.291, 14.533], [2.86, 1.5, 12.397]]}, "run_times": ["melt and quench of 2 cells with the learned potential PET-MAD, 64 runs (164 atoms): 3,988 to 5,623 s each on 4 vCPUs (AMD EPYC).", "r²SCAN relaxation, 127 runs (164 atoms): 100 to 1,087 s each on 16 vCPUs (AMD EPYC, Intel Xeon).", "HSE06 single point, 4 runs (164 atoms): 388 to 533 s each on 16 vCPUs (AMD EPYC)."]}